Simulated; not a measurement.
{"series": "Core levels after adsorption of CF3COOH on hydroxylated crystalline oxides", "what_changes": "the oxide", "about": "These values are gathered from the members' own records, and the series may have further members that aren't given here. A pair of members is compared in the methods that have both. The methods disagree on it if two put it in opposite orders, each by more than any stated margin, and it's otherwise too close to tell if one is within that margin. Signs are counted likewise. A percentage is null where the mean size is within the margin. Agreement between methods doesn't show that they're right.", "quantities": [{"quantity": "F 1s binding energy from the clean face's vacuum level, in eV", "methods_and_checks": ["Plane-wave PAW DFT in VASP 6.6.1, as the difference of total energies with and without a core hole, corrected on a surface for the hole's periodic images. Each functional takes the same structure, which r²SCAN+rVV10 in our DFT code relaxed, mostly from a learned potential's proposal. Each element's binding energies are tied to one measured line, so the functionals' agreement on their size shows little, and it's their changes between members that test them. The runs have a frozen core, and on our test molecules r²SCAN's 2p shifts of Al, Si, P and S were on average 6 to 7% larger than all-electron PySCF's, by up to 0.6 eV, and some metals' were off by as large a share or more. A small shift whose initial- and final-state parts nearly cancel can be off by a larger one. A member with unlike atoms of an element gives the sort that its note names. Unless the quantity names an element, that atom can be of another element from one member to the next, as the one that binds comes first. Outside metals each face has its own zero, its vacuum level, so a change of binding energy between faces includes that of their potentials, and spectra wouldn't show it as it stands. Members can differ in their site and coverage, and their own records have the known errors."], "members": [{"member": "hydroxylated α-Al₂O₃(0001), with 15.3 bridging OH per nm²", "note": "1s of F in CF3COOH, bonded to C; its own record has a doubt; its sort is unchecked against measurements", "r²SCAN": 692.64, "HSE06": 692.68, "PBEsol": 692.6}, {"member": "α-cristobalite SiO₂(101) with 4.9 single silanols per nm²", "note": "1s of F in CF3COOH (which has no bond to the surface), bonded to C; its sort is unchecked against measurements", "r²SCAN": 694.18, "HSE06": 694.23, "PBEsol": 694.09}, {"member": "hydroxylated monoclinic ZrO₂(-111), with 4.5 bridging OH per nm²", "note": "1s of F in CF3COOH, bonded to C; its sort is unchecked against measurements", "r²SCAN": 692.65, "HSE06": 692.68, "PBEsol": 692.61}, {"member": "hydroxylated monoclinic HfO₂(-111), with 2.3 terminal OH and 2.3 bridging OH per nm²", "note": "1s of F in CF3COOH, bonded to C; its sort is unchecked against measurements", "r²SCAN": 692.68, "HSE06": 692.69, "PBEsol": 692.65}], "agreement": {"margin": 0.1, "all methods": {"on_each_member's_sign": {"agree": 4, "disagree": 0}, "on_each_pair's_order": {"agree": 3, "disagree": 0, "too_close_to_tell": 3}}, "HSE06 against r²SCAN": {"on_each_member's_sign": {"agree": 4, "disagree": 0}, "on_each_pair's_order": {"agree": 3, "disagree": 0, "too_close_to_tell": 3}, "mean_difference": 0.0325, "mean_absolute_difference_as_percent_of_the_mean_size": 0.0, "mean_absolute_difference_in_changes_between_members_as_percent_of_their_mean_size": 2.8}, "PBEsol against r²SCAN": {"on_each_member's_sign": {"agree": 4, "disagree": 0}, "on_each_pair's_order": {"agree": 3, "disagree": 0, "too_close_to_tell": 3}, "mean_difference": -0.05, "mean_absolute_difference_as_percent_of_the_mean_size": 0.0, "mean_absolute_difference_in_changes_between_members_as_percent_of_their_mean_size": 3.9}}}, {"quantity": "shift from free CF3COOH's F bonded to C, in eV", "methods_and_checks": ["Plane-wave PAW DFT in VASP 6.6.1, as the difference of total energies with and without a core hole, corrected on a surface for the hole's periodic images. Each functional takes the same structure, which r²SCAN+rVV10 in our DFT code relaxed, mostly from a learned potential's proposal. Each element's binding energies are tied to one measured line, so the functionals' agreement on their size shows little, and it's their changes between members that test them. The runs have a frozen core, and on our test molecules r²SCAN's 2p shifts of Al, Si, P and S were on average 6 to 7% larger than all-electron PySCF's, by up to 0.6 eV, and some metals' were off by as large a share or more. A small shift whose initial- and final-state parts nearly cancel can be off by a larger one. A member with unlike atoms of an element gives the sort that its note names. Unless the quantity names an element, that atom can be of another element from one member to the next, as the one that binds comes first. Outside metals each face has its own zero, its vacuum level, so a change of binding energy between faces includes that of their potentials, and spectra wouldn't show it as it stands. Members can differ in their site and coverage, and their own records have the known errors."], "members": [{"member": "hydroxylated α-Al₂O₃(0001), with 15.3 bridging OH per nm²", "note": "1s of F in CF3COOH, bonded to C; counted from free CF3COOH's F bonded to C; its own record has a doubt; its sort is unchecked against measurements", "r²SCAN": -1.93, "HSE06": -1.94, "PBEsol": -1.94}, {"member": "α-cristobalite SiO₂(101) with 4.9 single silanols per nm²", "note": "1s of F in CF3COOH (which has no bond to the surface), bonded to C; counted from free CF3COOH's F bonded to C; its sort is unchecked against measurements", "r²SCAN": -0.39, "HSE06": -0.39, "PBEsol": -0.44}, {"member": "hydroxylated monoclinic ZrO₂(-111), with 4.5 bridging OH per nm²", "note": "1s of F in CF3COOH, bonded to C; counted from free CF3COOH's F bonded to C; its sort is unchecked against measurements", "r²SCAN": -1.92, "HSE06": -1.94, "PBEsol": -1.92}, {"member": "hydroxylated monoclinic HfO₂(-111), with 2.3 terminal OH and 2.3 bridging OH per nm²", "note": "1s of F in CF3COOH, bonded to C; counted from free CF3COOH's F bonded to C; its sort is unchecked against measurements", "r²SCAN": -1.89, "HSE06": -1.93, "PBEsol": -1.89}], "agreement": {"margin": 0.1, "all methods": {"on_each_member's_sign": {"agree": 4, "disagree": 0}, "on_each_pair's_order": {"agree": 3, "disagree": 0, "too_close_to_tell": 3}}, "HSE06 against r²SCAN": {"on_each_member's_sign": {"agree": 4, "disagree": 0}, "on_each_pair's_order": {"agree": 3, "disagree": 0, "too_close_to_tell": 3}, "mean_difference": -0.0175, "mean_absolute_difference_as_percent_of_the_mean_size": 1.1, "mean_absolute_difference_in_changes_between_members_as_percent_of_their_mean_size": 2.8}, "PBEsol against r²SCAN": {"on_each_member's_sign": {"agree": 4, "disagree": 0}, "on_each_pair's_order": {"agree": 3, "disagree": 0, "too_close_to_tell": 3}, "mean_difference": -0.015, "mean_absolute_difference_as_percent_of_the_mean_size": 1.0}}}, {"quantity": "O 1s binding energy from the clean face's vacuum level, in eV", "methods_and_checks": ["Plane-wave PAW DFT in VASP 6.6.1, as the difference of total energies with and without a core hole, corrected on a surface for the hole's periodic images. Each functional takes the same structure, which r²SCAN+rVV10 in our DFT code relaxed, mostly from a learned potential's proposal. Each element's binding energies are tied to one measured line, so the functionals' agreement on their size shows little, and it's their changes between members that test them. The runs have a frozen core, and on our test molecules r²SCAN's 2p shifts of Al, Si, P and S were on average 6 to 7% larger than all-electron PySCF's, by up to 0.6 eV, and some metals' were off by as large a share or more. A small shift whose initial- and final-state parts nearly cancel can be off by a larger one. A member with unlike atoms of an element gives the sort that its note names. Unless the quantity names an element, that atom can be of another element from one member to the next, as the one that binds comes first. Outside metals each face has its own zero, its vacuum level, so a change of binding energy between faces includes that of their potentials, and spectra wouldn't show it as it stands. Members can differ in their site and coverage, and their own records have the known errors."], "members": [{"member": "hydroxylated α-Al₂O₃(0001), with 15.3 bridging OH per nm²", "note": "1s of O in CF3COOH, bonded to H and C; its own record has a doubt; its sort is unchecked against measurements", "r²SCAN": 537.16, "HSE06": 537.1, "PBEsol": 537.15}, {"member": "α-cristobalite SiO₂(101) with 4.9 single silanols per nm²", "note": "1s of O in CF3COOH (which has no bond to the surface), bonded to C; its sort is unchecked against measurements", "r²SCAN": 538.9, "HSE06": 538.9, "PBEsol": 538.89}, {"member": "hydroxylated monoclinic ZrO₂(-111), with 4.5 bridging OH per nm²", "note": "1s of O in CF3COOH, bonded to C, and to Zr of the surface; its sort is unchecked against measurements", "r²SCAN": 536.06, "HSE06": 536.07, "PBEsol": 536.16}, {"member": "hydroxylated monoclinic HfO₂(-111), with 2.3 terminal OH and 2.3 bridging OH per nm²", "note": "1s of O in CF3COOH, bonded to C, and to Hf of the surface; its sort is unchecked against measurements", "r²SCAN": 536.31, "HSE06": 536.29, "PBEsol": 536.37}]}, {"quantity": "shift from free CF3COOH's O bonded to H and C, in eV", "methods_and_checks": ["Plane-wave PAW DFT in VASP 6.6.1, as the difference of total energies with and without a core hole, corrected on a surface for the hole's periodic images. Each functional takes the same structure, which r²SCAN+rVV10 in our DFT code relaxed, mostly from a learned potential's proposal. Each element's binding energies are tied to one measured line, so the functionals' agreement on their size shows little, and it's their changes between members that test them. The runs have a frozen core, and on our test molecules r²SCAN's 2p shifts of Al, Si, P and S were on average 6 to 7% larger than all-electron PySCF's, by up to 0.6 eV, and some metals' were off by as large a share or more. A small shift whose initial- and final-state parts nearly cancel can be off by a larger one. A member with unlike atoms of an element gives the sort that its note names. Unless the quantity names an element, that atom can be of another element from one member to the next, as the one that binds comes first. Outside metals each face has its own zero, its vacuum level, so a change of binding energy between faces includes that of their potentials, and spectra wouldn't show it as it stands. Members can differ in their site and coverage, and their own records have the known errors."], "members": [{"member": "hydroxylated α-Al₂O₃(0001), with 15.3 bridging OH per nm²", "note": "1s of O in CF3COOH, bonded to H and C; counted from free CF3COOH's O bonded to H and C; its own record has a doubt; its sort is unchecked against measurements", "r²SCAN": -4.21, "HSE06": -4.28, "PBEsol": -4.17}, {"member": "α-cristobalite SiO₂(101) with 4.9 single silanols per nm²", "note": "1s of O in CF3COOH (which has no bond to the surface), bonded to H and C; counted from free CF3COOH's O bonded to H and C; its sort is unchecked against measurements", "r²SCAN": -1.21, "HSE06": -1.21, "PBEsol": -1.25}, {"member": "hydroxylated monoclinic ZrO₂(-111), with 4.5 bridging OH per nm²", "note": "1s of O in CF3COOH, bonded to H and C, and to Zr of the surface; counted from free CF3COOH's O bonded to H and C; its sort is unchecked against measurements", "r²SCAN": -4.06, "HSE06": -4.04, "PBEsol": -4.03}, {"member": "hydroxylated monoclinic HfO₂(-111), with 2.3 terminal OH and 2.3 bridging OH per nm²", "note": "1s of O in CF3COOH, bonded to H and C, and to Hf of the surface; counted from free CF3COOH's O bonded to H and C; its sort is unchecked against measurements", "r²SCAN": -3.73, "HSE06": -3.72, "PBEsol": -3.69}], "agreement": {"margin": 0.1, "all methods": {"on_each_member's_sign": {"agree": 4, "disagree": 0}, "on_each_pair's_order": {"agree": 6, "disagree": 0}}, "HSE06 against r²SCAN": {"on_each_member's_sign": {"agree": 4, "disagree": 0}, "on_each_pair's_order": {"agree": 6, "disagree": 0}, "mean_difference": -0.01, "mean_absolute_difference_as_percent_of_the_mean_size": 0.8, "mean_absolute_difference_in_changes_between_members_as_percent_of_their_mean_size": 3.0}, "PBEsol against r²SCAN": {"on_each_member's_sign": {"agree": 4, "disagree": 0}, "on_each_pair's_order": {"agree": 6, "disagree": 0}, "mean_difference": 0.0175, "mean_absolute_difference_as_percent_of_the_mean_size": 1.1, "mean_absolute_difference_in_changes_between_members_as_percent_of_their_mean_size": 2.7}}}, {"quantity": "C 1s binding energy from the clean face's vacuum level, in eV", "methods_and_checks": ["Plane-wave PAW DFT in VASP 6.6.1, as the difference of total energies with and without a core hole, corrected on a surface for the hole's periodic images. Each functional takes the same structure, which r²SCAN+rVV10 in our DFT code relaxed, mostly from a learned potential's proposal. Each element's binding energies are tied to one measured line, so the functionals' agreement on their size shows little, and it's their changes between members that test them. The runs have a frozen core, and on our test molecules r²SCAN's 2p shifts of Al, Si, P and S were on average 6 to 7% larger than all-electron PySCF's, by up to 0.6 eV, and some metals' were off by as large a share or more. A small shift whose initial- and final-state parts nearly cancel can be off by a larger one. A member with unlike atoms of an element gives the sort that its note names. Unless the quantity names an element, that atom can be of another element from one member to the next, as the one that binds comes first. Outside metals each face has its own zero, its vacuum level, so a change of binding energy between faces includes that of their potentials, and spectra wouldn't show it as it stands. Members can differ in their site and coverage, and their own records have the known errors."], "members": [{"member": "hydroxylated α-Al₂O₃(0001), with 15.3 bridging OH per nm²", "note": "1s of C in CF3COOH, bonded to 2 O and C; its own record has a doubt; its sort is unchecked against measurements. Its energy was slow to settle, probably as electrons drifted into a level that the hole pulls down, so every functional's value may include some or all of that transfer. Its values, but for PBEsol's, are from a second start, which stops sooner, with less transfer of electrons, and where a transfer is real the first may be the better.", "HSE06": 293.85, "PBEsol": 293.4}, {"member": "α-cristobalite SiO₂(101) with 4.9 single silanols per nm²", "note": "1s of C in CF3COOH (which has no bond to the surface), bonded to 2 O and C; its own record has a doubt; its sort is unchecked against measurements. Its energy was slow to settle, probably as electrons drifted into a level that the hole pulls down, so every functional's value may include some or all of that transfer.", "HSE06": 296.15, "PBEsol": 295.64}, {"member": "hydroxylated monoclinic ZrO₂(-111), with 4.5 bridging OH per nm²", "note": "1s of C in CF3COOH, bonded to 2 O and C, and to O of the surface; its sort is unchecked against measurements", "r²SCAN": 294.15, "HSE06": 294.35, "PBEsol": 294.03}, {"member": "hydroxylated monoclinic HfO₂(-111), with 2.3 terminal OH and 2.3 bridging OH per nm²", "note": "1s of C in CF3COOH, bonded to 2 O and C, and to O of the surface; its sort is unchecked against measurements", "r²SCAN": 294.5, "HSE06": 294.71, "PBEsol": 294.37}]}, {"quantity": "shift from free CF3COOH's C bonded to 2 O and C, in eV", "methods_and_checks": ["Plane-wave PAW DFT in VASP 6.6.1, as the difference of total energies with and without a core hole, corrected on a surface for the hole's periodic images. Each functional takes the same structure, which r²SCAN+rVV10 in our DFT code relaxed, mostly from a learned potential's proposal. Each element's binding energies are tied to one measured line, so the functionals' agreement on their size shows little, and it's their changes between members that test them. The runs have a frozen core, and on our test molecules r²SCAN's 2p shifts of Al, Si, P and S were on average 6 to 7% larger than all-electron PySCF's, by up to 0.6 eV, and some metals' were off by as large a share or more. A small shift whose initial- and final-state parts nearly cancel can be off by a larger one. A member with unlike atoms of an element gives the sort that its note names. Unless the quantity names an element, that atom can be of another element from one member to the next, as the one that binds comes first. Outside metals each face has its own zero, its vacuum level, so a change of binding energy between faces includes that of their potentials, and spectra wouldn't show it as it stands. Members can differ in their site and coverage, and their own records have the known errors."], "members": [{"member": "hydroxylated α-Al₂O₃(0001), with 15.3 bridging OH per nm²", "note": "1s of C in CF3COOH, bonded to 2 O and C; counted from free CF3COOH's C bonded to 2 O and C; its own record has a doubt; its sort is unchecked against measurements. Its energy was slow to settle, probably as electrons drifted into a level that the hole pulls down, so every functional's value may include some or all of that transfer. Its values, but for PBEsol's, are from a second start, which stops sooner, with less transfer of electrons, and where a transfer is real the first may be the better.", "HSE06": -2.8, "PBEsol": -2.84}, {"member": "α-cristobalite SiO₂(101) with 4.9 single silanols per nm²", "note": "1s of C in CF3COOH (which has no bond to the surface), bonded to 2 O and C; counted from free CF3COOH's C bonded to 2 O and C; its own record has a doubt; its sort is unchecked against measurements. Its energy was slow to settle, probably as electrons drifted into a level that the hole pulls down, so every functional's value may include some or all of that transfer.", "HSE06": -0.5, "PBEsol": -0.6}, {"member": "hydroxylated monoclinic ZrO₂(-111), with 4.5 bridging OH per nm²", "note": "1s of C in CF3COOH, bonded to 2 O and C, and to O of the surface; counted from free CF3COOH's C bonded to 2 O and C; its sort is unchecked against measurements", "r²SCAN": -2.25, "HSE06": -2.31, "PBEsol": -2.21}, {"member": "hydroxylated monoclinic HfO₂(-111), with 2.3 terminal OH and 2.3 bridging OH per nm²", "note": "1s of C in CF3COOH, bonded to 2 O and C, and to O of the surface; counted from free CF3COOH's C bonded to 2 O and C; its sort is unchecked against measurements", "r²SCAN": -1.9, "HSE06": -1.94, "PBEsol": -1.87}]}, {"quantity": "shift from free CF3COOH's O bonded to C, in eV", "methods_and_checks": ["Plane-wave PAW DFT in VASP 6.6.1, as the difference of total energies with and without a core hole, corrected on a surface for the hole's periodic images. Each functional takes the same structure, which r²SCAN+rVV10 in our DFT code relaxed, mostly from a learned potential's proposal. Each element's binding energies are tied to one measured line, so the functionals' agreement on their size shows little, and it's their changes between members that test them. The runs have a frozen core, and on our test molecules r²SCAN's 2p shifts of Al, Si, P and S were on average 6 to 7% larger than all-electron PySCF's, by up to 0.6 eV, and some metals' were off by as large a share or more. A small shift whose initial- and final-state parts nearly cancel can be off by a larger one. A member with unlike atoms of an element gives the sort that its note names. Unless the quantity names an element, that atom can be of another element from one member to the next, as the one that binds comes first. Outside metals each face has its own zero, its vacuum level, so a change of binding energy between faces includes that of their potentials, and spectra wouldn't show it as it stands. Members can differ in their site and coverage, and their own records have the known errors."], "members": [{"member": "hydroxylated α-Al₂O₃(0001), with 15.3 bridging OH per nm²", "note": "1s of O in CF3COOH, bonded to C; counted from free CF3COOH's O bonded to C; its own record has a doubt; its sort is unchecked against measurements", "r²SCAN": -2.77, "HSE06": -2.84, "PBEsol": -2.76}, {"member": "α-cristobalite SiO₂(101) with 4.9 single silanols per nm²", "note": "1s of O in CF3COOH (which has no bond to the surface), bonded to C; counted from free CF3COOH's O bonded to C; its sort is unchecked against measurements", "r²SCAN": -0.56, "HSE06": -0.59, "PBEsol": -0.59}, {"member": "hydroxylated monoclinic ZrO₂(-111), with 4.5 bridging OH per nm²", "note": "1s of O in CF3COOH, bonded to C, and to Zr of the surface; counted from free CF3COOH's O bonded to C; its sort is unchecked against measurements", "HSE06": -3.43, "PBEsol": -3.32}, {"member": "hydroxylated monoclinic HfO₂(-111), with 2.3 terminal OH and 2.3 bridging OH per nm²", "note": "1s of O in CF3COOH, bonded to C, and to Hf of the surface; counted from free CF3COOH's O bonded to C; its sort is unchecked against measurements", "r²SCAN": -3.15, "HSE06": -3.2, "PBEsol": -3.11}]}, {"quantity": "shift from free CF3COOH's C bonded to 3 F and C, in eV", "methods_and_checks": ["Plane-wave PAW DFT in VASP 6.6.1, as the difference of total energies with and without a core hole, corrected on a surface for the hole's periodic images. Each functional takes the same structure, which r²SCAN+rVV10 in our DFT code relaxed, mostly from a learned potential's proposal. Each element's binding energies are tied to one measured line, so the functionals' agreement on their size shows little, and it's their changes between members that test them. The runs have a frozen core, and on our test molecules r²SCAN's 2p shifts of Al, Si, P and S were on average 6 to 7% larger than all-electron PySCF's, by up to 0.6 eV, and some metals' were off by as large a share or more. A small shift whose initial- and final-state parts nearly cancel can be off by a larger one. A member with unlike atoms of an element gives the sort that its note names. Unless the quantity names an element, that atom can be of another element from one member to the next, as the one that binds comes first. Outside metals each face has its own zero, its vacuum level, so a change of binding energy between faces includes that of their potentials, and spectra wouldn't show it as it stands. Members can differ in their site and coverage, and their own records have the known errors."], "members": [{"member": "hydroxylated α-Al₂O₃(0001), with 15.3 bridging OH per nm²", "note": "1s of C in CF3COOH, bonded to 3 F and C; counted from free CF3COOH's C bonded to 3 F and C; its own record has a doubt; its sort is unchecked against measurements", "r²SCAN": -2.25, "HSE06": -2.24, "PBEsol": -2.25}, {"member": "α-cristobalite SiO₂(101) with 4.9 single silanols per nm²", "note": "1s of C in CF3COOH (which has no bond to the surface), bonded to 3 F and C; counted from free CF3COOH's C bonded to 3 F and C; its sort is unchecked against measurements", "r²SCAN": -0.5, "HSE06": -0.48}, {"member": "hydroxylated monoclinic ZrO₂(-111), with 4.5 bridging OH per nm²", "note": "1s of C in CF3COOH, bonded to 3 F and C; counted from free CF3COOH's C bonded to 3 F and C; its sort is unchecked against measurements", "r²SCAN": -2.35, "HSE06": -2.35, "PBEsol": -2.32}, {"member": "hydroxylated monoclinic HfO₂(-111), with 2.3 terminal OH and 2.3 bridging OH per nm²", "note": "1s of C in CF3COOH, bonded to 3 F and C; counted from free CF3COOH's C bonded to 3 F and C; its sort is unchecked against measurements", "r²SCAN": -2.29, "HSE06": -2.3, "PBEsol": -2.26}]}, {"quantity": "shift from the substrate's own line, of a surface atom that the species has changed, in eV", "methods_and_checks": ["Plane-wave PAW DFT in VASP 6.6.1, as the difference of total energies with and without a core hole, corrected on a surface for the hole's periodic images. Each functional takes the same structure, which r²SCAN+rVV10 in our DFT code relaxed, mostly from a learned potential's proposal. Each element's binding energies are tied to one measured line, so the functionals' agreement on their size shows little, and it's their changes between members that test them. The runs have a frozen core, and on our test molecules r²SCAN's 2p shifts of Al, Si, P and S were on average 6 to 7% larger than all-electron PySCF's, by up to 0.6 eV, and some metals' were off by as large a share or more. A small shift whose initial- and final-state parts nearly cancel can be off by a larger one. A member with unlike atoms of an element gives the sort that its note names. Unless the quantity names an element, that atom can be of another element from one member to the next, as the one that binds comes first. Outside metals each face has its own zero, its vacuum level, so a change of binding energy between faces includes that of their potentials, and spectra wouldn't show it as it stands. Members can differ in their site and coverage, and their own records have the known errors."], "members": [{"member": "hydroxylated α-Al₂O₃(0001), with 15.3 bridging OH per nm²", "note": "1s of surface O bonded to 2 H and 2 Al; its own record has a doubt; its sort is unchecked against measurements", "r²SCAN": 2.37, "HSE06": 2.37, "PBEsol": 2.22}, {"member": "hydroxylated monoclinic ZrO₂(-111), with 4.5 bridging OH per nm²", "note": "3d5/2 of surface Zr bonded to 5 O, and to O of the species; its sort is unchecked against measurements", "r²SCAN": 0.32, "HSE06": 0.36, "PBEsol": 0.32}, {"member": "hydroxylated monoclinic HfO₂(-111), with 2.3 terminal OH and 2.3 bridging OH per nm²", "note": "4f7/2 of surface Hf bonded to 5 O, and to O of the species; its sort is unchecked against measurements", "r²SCAN": -0.05, "HSE06": -0.03, "PBEsol": -0.06}], "agreement": {"margin": 0.1, "all methods": {"on_each_member's_sign": {"agree": 2, "disagree": 0, "too_close_to_tell": 1}, "on_each_pair's_order": {"agree": 3, "disagree": 0}}, "HSE06 against r²SCAN": {"on_each_member's_sign": {"agree": 2, "disagree": 0, "too_close_to_tell": 1}, "on_each_pair's_order": {"agree": 3, "disagree": 0}, "mean_difference": 0.02, "mean_absolute_difference_as_percent_of_the_mean_size": 2.2, "mean_absolute_difference_in_changes_between_members_as_percent_of_their_mean_size": 1.7}, "PBEsol against r²SCAN": {"on_each_member's_sign": {"agree": 2, "disagree": 0, "too_close_to_tell": 1}, "on_each_pair's_order": {"agree": 3, "disagree": 0}, "mean_difference": -0.0533, "mean_absolute_difference_as_percent_of_the_mean_size": 5.8, "mean_absolute_difference_in_changes_between_members_as_percent_of_their_mean_size": 6.2}}}]}